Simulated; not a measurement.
{"series": "On the (110) face of a rutile dioxide, a metal atom takes 1 OCH₃", "what_changes": "the compound", "about": "These values are gathered from the members' own records, and the series may have further members that aren't given here. A pair of members is compared in the methods that have both. The methods disagree on it if two put it in opposite orders, each by more than any stated margin, and it's otherwise too close to tell if one is within that margin. Signs are counted likewise. A percentage is null where the mean size is within the margin. Agreement between methods doesn't show that they're right.", "quantities": [{"quantity": "the energy to take up the last ligand from its acid, in eV", "methods_and_checks": ["A model of a step in thermal atomic layer etching. Materials and reagents are varied systematically, so this pair needn't be a known or workable etch. Each value is the energy of its equation's right side less the left, so a large positive one is a very unfavourable step. What isn't in square brackets is a gas. Each gas is the one written molecule, though some would condense or form dimers, as those of Al and Ga do strongly. Plane-wave PAW DFT, with no zero-point terms. Learned potentials proposed the structures, r²SCAN+rVV10 converged them, and any other method is a single point on those. RPBE has no dispersion term, so can put a state that dispersion binds, as it does a large adsorbed molecule, far too high. This sort missed our check against whether acetylacetone etches oxide powders continuously, a little or not at all, which tests only an order. Over 9 cases, the energy of an atom's whole removal from one flat face in r²SCAN+rVV10 put 7 of 20 like pairs (35%) in the measured order, where the mark was 75% and chance gives 50%. So these energies alone don't tell which oxides an acid etches. No other acid was tested. Split afterwards, 4 of 6 pairs of one valence were right, but only 3 of the other 14. The likely reason is that these energies lack the entropy of the gas that is used up, and so favour a metal that takes more ligands. With two or more ligands on the atom, one search alone can miss a far lower form. "], "members": [{"member": "SnO₂", "note": "[surface] + CH₃OH → [Sn with 1 OCH₃, 1 H]. Its own record lists a doubt.", "r²SCAN+rVV10": -2.07, "HSE06-D3(BJ)": -2.0, "rev-vdW-DF2": -1.76, "RPBE": -0.99, "ωB97M-V": -2.11}, {"member": "TiO₂", "note": "[surface] + CH₃OH → [Ti with 1 OCH₃, 1 H]. Its own record lists a doubt.", "r²SCAN+rVV10": -1.53, "HSE06-D3(BJ)": -1.5, "rev-vdW-DF2": -1.34, "RPBE": -0.57, "ωB97M-V": -1.57}], "agreement": {"margin": 0.03, "all methods but RPBE": {"on_each_member's_sign": {"agree": 2, "disagree": 0}, "on_each_pair's_order": {"agree": 1, "disagree": 0}}, "all methods": {"on_each_member's_sign": {"agree": 2, "disagree": 0}, "on_each_pair's_order": {"agree": 1, "disagree": 0}}, "HSE06-D3(BJ) against r²SCAN+rVV10": {"on_each_member's_sign": {"agree": 2, "disagree": 0}, "on_each_pair's_order": {"agree": 1, "disagree": 0}, "mean_difference": 0.05, "mean_absolute_difference_as_percent_of_the_mean_size": 2.8, "mean_absolute_difference_in_changes_between_members_as_percent_of_their_mean_size": 7.4}, "rev-vdW-DF2 against r²SCAN+rVV10": {"on_each_member's_sign": {"agree": 2, "disagree": 0}, "on_each_pair's_order": {"agree": 1, "disagree": 0}, "mean_difference": 0.25, "mean_absolute_difference_as_percent_of_the_mean_size": 13.9, "mean_absolute_difference_in_changes_between_members_as_percent_of_their_mean_size": 22.2}, "ωB97M-V against r²SCAN+rVV10": {"on_each_member's_sign": {"agree": 2, "disagree": 0}, "on_each_pair's_order": {"agree": 1, "disagree": 0}, "mean_difference": -0.04, "mean_absolute_difference_as_percent_of_the_mean_size": 2.2, "mean_absolute_difference_in_changes_between_members_as_percent_of_their_mean_size": 0.0}, "RPBE against r²SCAN+rVV10": {"on_each_member's_sign": {"agree": 2, "disagree": 0}, "on_each_pair's_order": {"agree": 1, "disagree": 0}, "mean_difference": 1.02, "mean_absolute_difference_as_percent_of_the_mean_size": 56.7, "mean_absolute_difference_in_changes_between_members_as_percent_of_their_mean_size": 22.2}}}]}